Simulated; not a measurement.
{"formula": "C14H12CaN2O10", "space_group": "P-1", "property": "Bader charges", "method": {"name": "r²SCAN+rVV10, with Bader's analysis of the density", "program": "our DFT code", "known_error": "In our tests on over 100 crystals, our DFT code's and VASP's mean charges of an element differed by 0.01 e in the median, and by about 0.3 e at most, in perchlorates, where our DFT code's match a calculation with all the electrons."}, "notes": ["Sites are numbered by element in the order of the structure's list, and are given only where an element's atoms differ by 0.05 e or more.", "A Bader charge is not an oxidation state: in a salt it's usually smaller, and in an alloy it also counts how the atoms share the space.", "Our own script averages the atoms' charges, and gives any maximum of the density on a bond between two like atoms of a non-metal or metalloid to those atoms.", "The remaining notes are on the crystal's structure and ground state.", "The gap in r²SCAN+rVV10 is typically 20 to 30% too narrow, by our tests."], "structure": {"cell": {"a": 7.627, "b": 10.001, "c": 10.998, "alpha": 82.48, "beta": 83.14, "gamma": 90.43}, "sites": [["Ca", "2i", 0.2419, 0.4767, 0.041], ["C", "2i", -0.0019, 0.198, 0.5816], ["C", "2i", 0.0255, 0.2455, 0.6913], ["C", "2i", 0.0691, 0.2671, 0.4678], ["C", "2i", 0.125, 0.3635, 0.6894], ["C", "2i", 0.1588, 0.406, 0.8109], ["C", "2i", 0.1688, 0.3845, 0.464], ["C", "2i", 0.1948, 0.4307, 0.5745], ["C", "2i", 0.384, 0.7201, 0.8977], ["C", "2i", 0.3824, 0.9763, 0.8407], ["C", "2i", 0.3982, 0.0428, 0.373], ["C", "2i", 0.4259, 0.0922, 0.7581], ["C", "2i", 0.4445, 0.8497, 0.819], ["C", "2i", 0.4434, 0.1575, 0.2893], ["C", "2i", 0.4641, 0.9179, 0.3501], ["O", "2i", 0.0321, 0.4485, 0.8775], ["O", "2i", 0.1017, 0.2681, 0.1413], ["O", "2i", 0.1776, 0.0874, 0.96], ["O", "2i", 0.2215, 0.6993, 0.9293], ["O", "2i", 0.2792, 0.6154, 0.6605], ["O", "2i", 0.3095, 0.3876, 0.8448], ["O", "2i", 0.3091, 0.9177, 0.0506], ["O", "2i", 0.3372, 0.5812, 0.2037], ["O", "2i", 0.3758, 0.6044, 0.4689], ["O", "2i", 0.4979, 0.6343, 0.9242], ["N", "2i", 0.2813, 0.9936, 0.9586], ["N", "2i", 0.2911, 0.5587, 0.5677], ["H", "2i", 0.0234, 0.7273, 0.8723], ["H", "2i", 0.0275, 0.8102, 0.2202], ["H", "2i", 0.0465, 0.2317, 0.3818], ["H", "2i", 0.0798, 0.8939, 0.4144], ["H", "2i", 0.1434, 0.1912, 0.1017], ["H", "2i", 0.2239, 0.4423, 0.3773], ["H", "2i", 0.2846, 0.6599, 0.2332], ["H", "2i", 0.313, 0.0515, 0.4577], ["H", "2i", 0.3793, 0.1886, 0.782], ["H", "2i", 0.3961, 0.2554, 0.3079], ["H", "2i", 0.4293, 0.8281, 0.4153], ["H", "2i", 0.4654, 0.5942, 0.1998]], "relaxed_in": "r²SCAN+rVV10", "starting_structure": "a measured one from the Crystallography Open Database"}, "values": {"mean_charges_e": {"Ca": 1.67, "C": 0.28, "O": -0.96, "N": 0.37, "H": 0.27}, "charges_of_unlike_sites_e": {"C1": -0.04, "C2": -0.03, "C3": -0.02, "C4": -0.01, "C5": 1.8, "C6": -0.01, "C7": 0.23, "C8": 1.79, "C9": 0.23, "C10": -0.04, "C11": 0.0, "C12": 0.01, "C13": 0.01, "C14": -0.03, "O1": -1.3, "O2": -1.26, "O3": -0.51, "O4": -1.28, "O5": -0.48, "O6": -1.28, "O7": -0.48, "O8": -1.23, "O9": -0.5, "O10": -1.31, "H1": 0.64, "H2": 0.1, "H3": 0.1, "H4": 0.06, "H5": 0.61, "H6": 0.15, "H7": 0.59, "H8": 0.06, "H9": 0.14, "H10": 0.09, "H11": 0.11, "H12": 0.65}, "mean_basin_volumes_Å3": {"Ca": 11.5, "C": 10.0, "O": 16.8, "N": 7.2, "H": 5.0}}, "ground_state": {"method": "r²SCAN+rVV10", "program": "our DFT code", "energy_above_hull_meV_per_atom": 357, "magnetic_order": "none"}, "notes_on_the_results": {"notes": ["The basins leave out 5% of the cell, where the density is under 0.001 electrons per bohr³."]}, "run_times": {"this_property": ["Our DFT code, r²SCAN+rVV10 single point with Bader charges (78 atoms, 48 k-points): 63 s on 16 vCPUs (AMD EPYC)."]}}